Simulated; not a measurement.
{"formula": "TbIr2B2", "space_group": "Fddd", "property": "optical response and colour of a metal", "method": {"name": "r²SCAN", "program": "our DFT code", "known_error": "In our tests on 21 metals, its reflectance near 633 nm missed the measured one by 4 percentage points in the median, but by 19 to 28 in copper, TiN and AuAl₂, and in an earlier test by 38 in VN."}, "notes": ["The spectrum is that of independent particles, without local fields or spin–orbit coupling. The free electrons' damping isn't calculated, but taken as 0.1 eV. The transitions between bands are smeared by 0.1 eV, and their lifetimes, which would smooth peaks and dips, are left out.", "A reflectance is a flat surface's at normal incidence, and the colour is that of its mirror reflection in daylight. They and ε are means over polarisations. The film is free-standing and has that mean ε, and the sunlight is AM1.5G. The sphere is far smaller than the wavelength, and a value for a range is a mean over photon energy. The dip is the lowest clear local minimum from 390 to 750 nm, and its place is only rough.", "The 4f electrons of Tb are held in the core, so every transition from or to them is missing.", "The lowest plasmon is taken as the first energy at which ε₁ rises through zero with an ε₂ under 2, or under 5 if that zero is sharp. The strongest peak of energy loss can lie far higher. Over 8 eV ε₁ often grazes zero, so the plasmon can be many eV wide, and another zero could have counted. Its energy hasn't been tested against measurement.", "The remaining notes are on the crystal's structure and ground state.", "Tb is calculated as trivalent, with its 4f electrons held in the core, so their moment and levels are left out. Its PAW file is pslibrary's, regenerated with an added f projector that was set by agreement with VASP.", "The ground state's values with spin–orbit coupling are our DFT code's without it, plus the changes that VASP finds in r²SCAN, since our DFT code can't add it with our PAW files that hold 4f electrons in the core."], "values": {"unscreened_plasma_energy_of_free_electrons_eV": 4.23, "least_unscreened_plasma_energy_over_polarisations_eV": 3.6, "polarisation_of_plasmon_and_onset": "along a", "lowest_plasmon_eV": 17.47, "interband_onset_eV": null, "reflectance_percent": {"450 nm": 42, "550 nm": 37, "633 nm": 35, "650 nm": 34}, "permittivity_at_633_nm": {"ε1": 6.9, "ε2": 10}, "dip_in_reflectance": {"wavelength_nm": 680, "reflectance_percent": 34}, "interband_ε2": {"0.5 eV": 43, "0.75 eV": 22, "1 eV": 16, "1.25 eV": 12, "1.5 eV": 9.0, "2 eV": 10, "3 eV": 13, "5 eV": 8.2}, "colour_CIELAB": {"L*": 67, "a*": 0, "b*": -5, "C*": 5}, "sunlight_absorbed_by_an_opaque_piece_percent": 52, "daylight_through_a_10_nm_film_percent": 37, "width_of_hyperbolic_range_eV": 0.0, "absorption_of_a_small_sphere_in_water_um2_per_um3": {"400 to 700 nm": 12, "700 to 1350 nm": 11}, "mean_interband_ε2_from_800_to_2500_nm": 18}, "structure": {"origin_choice": 2, "cell": {"a": 5.824, "b": 9.281, "c": 10.784}, "sites": [["Tb", "8a", 0.125, 0.125, 0.125], ["Ir", "16g", 0.125, 0.125, 0.4971], ["B", "16f", 0.125, 0.4444, 0.125]], "relaxed_in": "r²SCAN", "starting_structure": "a calculated one from the Materials Project"}, "ground_state": {"method": "r²SCAN", "program": "our DFT code", "energy_above_hull_meV_per_atom": 0, "magnetic_order_without_4f_moments": "none"}, "notes_on_the_results": {"notes": ["The free electrons' plasma energy is 4.23 eV (5.2 along a, 3.6 along b and 3.7 along c). The plasmon is given for light polarised along a, where the crystal conducts best. That polarisation's ε₁ first rises through zero at 1.70 eV, but with an ε₂ of 6.1 that is too damped to count as a plasmon. The lowest zero that is sharp, or has little loss, is the plasmon at 17.47 eV.", "Up to 8 eV, the mean ε₂ of the transitions between bands has local peaks of 14 at 3.6 eV and 9.2 at 6.9 eV. For light polarised along a, the ε₂ of the transitions between bands is already over 1 at 0.3 eV, the lowest energy that is looked at, so no onset is given. A clear window, in which it stays under 1 just above the plasmon, is looked for only where the plasmon lies under 5 eV.", "At 633 nm, by axis, ε is 3.9 + 5.9i along a, 8.4 + 7.0i along b and 8.4 + 18i along c. Depending on the polarisation, it reflects 27% along a, 31% along b and 47% along c, a contrast of 20 points.", "Between 0.5 and 5 eV, a small sphere of it in water absorbs with its most prominent peak at 1.51 eV, where its cross-section for each volume is 17 μm² per μm³ and ε is −3.5 + 6.4i for the polarisation that absorbs most. By 5 eV that cross-section has risen further, to 45. The sphere's plasmon needs ε₁ near −3.5 and a small ε₂.", "From 3.11 eV to 3.94 eV, ε₁ is negative for one polarisation and positive for another, and that is the widest of several such stretches. But to count as hyperbolic it has to be larger in size than ε₂ in both, and no such range is 0.05 eV wide. Within that stretch it comes nearest at 3.32 eV, where ε is 6.0 + 11i along a, 10 + 15i along b and −1.6 + 13i along c."]}, "run_times": {"this_property": ["Our DFT code, r²SCAN single point with independent-particle optics (10 atoms, 384 k-points, 75 empty bands): 36 min on 4 vCPUs (AMD EPYC)."]}}